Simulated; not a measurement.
{"title": "HF splitting its H–F bond, from starts over Zr and O, on hydroxylated monoclinic ZrO₂(-111), with 2.3 terminal OH, 2.3 bridging OH and 2.3 H₂O per nm²", "sort": "an etchant's dissociation", "process": "chemical etching, by neutral molecules or atoms in a vacuum, with no ions, light or solvent", "equation": "the surface + HF(g) → F (on 1 Zr) + H (on 1 O)", "notation": "A star marks an atom that is bound to the rest of the solid, a dot a dangling bond, and (g) one molecule or atom in the gas.", "surface": "hydroxylated monoclinic ZrO₂(-111), with 2.3 terminal OH, 2.3 bridging OH and 2.3 H₂O per nm².", "molecules": ["HF, hydrogen fluoride"], "series": [{"series": "A molecule parts over two of the surface's atoms (the proton's relay: none; the surface: hydroxylated monoclinic ZrO₂(-111), with 2.3 terminal OH, 2.3 bridging OH and 2.3 H₂O per nm²; the atoms to which its halves are drawn: Zr and O)", "what_changes": "the etchant", "here": "HF"}, {"series": "A molecule parts over two of the surface's atoms (the etchant: HF; the proton's relay: none; the atoms to which its halves are drawn: a cation and O)", "what_changes": "the surface and its site", "here": "hydroxylated monoclinic ZrO₂(-111), with 2.3 terminal OH, 2.3 bridging OH and 2.3 H₂O per nm²; Zr and O"}], "method": {"slab": "The slab was cut from the bulk crystal, with 3 trilayers, of which the lowest is held. Water was partly split on it, at places that were sought with the learned potential PET-MAD and ranked in r²SCAN+rVV10. Its back has the same ending, which is held too. For this record DFT relaxed all but the 54 held atoms of the slab's 144 (Zr₃₆H₂₄O₈₄), in a periodic cell of 11.97 by 12.18 Å at 114° (1.33 nm²) that is 27.5 Å high. The cell's sides and the held atoms' places were set beforehand, with our DFT code, another plane-wave PAW code.", "dft": "Plane-wave PAW DFT in VASP 6.6.1, with a cutoff of 500 eV, the Γ point alone, Gaussian smearing of 0.01 eV and a dipole correction. Each gas is one molecule in a box, at the same cutoff. The PAW datasets are VASP's F_GW_new, H_GW, O_GW_new and Zr_sv_GW, whose projectors are applied in real space on slabs. Structures were converged on r²SCAN+rVV10's own forces, to 0.03 eV/Å unless a doubt says otherwise, by our optimiser, in which a learned potential only chooses the next point. Each energy is then a single point from a fresh start, with its total moment held at a whole number. Where a closed shell on a slab had orbitals that polarise easily, or a narrow gap, a start with opposed moments was tried too, and a triplet if that won, if the gap was narrow or, in r²SCAN+rVV10, if one atom had filled and empty levels close together. A molecule with a small gap was tried at other total moments. Other methods began from r²SCAN+rVV10's moments, and on a slab kept an open shell's total. The lowest state is given, and that search can miss a lower one. The values in HSE06-D3(BJ), rev-vdW-DF2 and RPBE are such single points on r²SCAN+rVV10's structures, and not those methods' own minima or saddles. RPBE has no dispersion term, so can put a state that dispersion binds, as it does a large adsorbed molecule, far too high. Short launches in RPBE start each run, seed its spins, and print the charges of r²SCAN+rVV10's orbitals, which they then hold still. Their energies and forces, of which VASP can warn, aren't used. HSE06's exact exchange is on VASP's coarser grid (PRECFOCK = Fast), which by an estimate puts about 1% of such cases off by 0.02 to 0.05 eV, or over 10% of a small value.", "search": "Paths were searched with the potential PET-MAD (PET-MAD-S 1.6, learned from r²SCAN without spin), with D3(BJ) added. From 2 choices of reacting atoms it relaxed 198 poses with the bonds half made, tried to climb from 10 of them to saddles, and drove the bonds from 16 other starts, and found 22 paths, repeats included. 8 of the lowest paths were then tried in DFT. The record gives one that runs downhill from the gas if there is one, and otherwise the lowest, preferring those without side reactions. Each saddle has a negative curvature in DFT, and was followed down on both sides. A lower path, or another reaction altogether, may exist. Any barrier between the gas and the path's start wasn't searched for in DFT. Beside those counts, a second search from 24 new starts, with another learned potential, offered DFT two further paths.", "zero_point_terms": "They are harmonic, from the vibrations of 12 atoms at and around the reacting bonds, with all the others held. DFT's are from central differences of 0.03 Å, which soften the turning of an X–H, so that a free H₂'s or HF's reads up to about 200i cm⁻¹. "}, "known_errors": ["This sort of step hasn't been checked against measurements. Where 17 saddles from the same search were set against experiments, mostly for small molecules on silicon and metals, r²SCAN+rVV10's energy from the gas was off by 0.38 eV on average (70% of their mean size), and too low in 16. These checks, and any counts of repeated searches, are from calculations in our DFT code, another code. The quickest 26 of 28 steps that were searched afresh in both codes had the same sort of outcome, though in one a search found only a part of the path. Their r²SCAN+rVV10 barriers and other energies differed by a mean 0.018 eV (under 2%), and by at most 0.05 eV but for two reaction energies (0.13 and 0.28 eV), whose searches probably found different products. The other 2 weren't compared.", "In a random 44 steps with a whole barrier, a harder search from another seed moved that by a mean 0.04 eV (3%), and lowered no highest saddle by over 0.05 eV, but in two it found only a barrier 0.3 or 0.5 eV (5 or 48%) higher. Of eight with a partial or stray path, it lowered one by 1.05 eV (75% of those barriers' mean). Of 11 with no barrier, it gave a saddle in one. ", "Energies are electronic ones, extrapolated to no smearing, with no zero-point, thermal or entropy terms and no spin–orbit coupling. They hold for this slab and coverage, and the slab's size wasn't varied for this case."], "reacting_bonds": {"mechanism_searched": "The molecule's F is drawn towards Zr, but may end elsewhere. Its H is drawn towards O, but may end elsewhere.", "site_and_mechanism": "over two bonded atoms", "bonds_to_break": ["F145–H146"], "pairs_that_the_search_drew_together": ["Zr115–F145", "O118–H146"]}, "outcome": "One saddle was found on the path.", "values": [{"quantity": "barrier", "definition": "The energy of the saddle less that of the path's start.", "eV": {"r²SCAN+rVV10": 0.04, "HSE06-D3(BJ)": 0.05, "rev-vdW-DF2": 0.06, "RPBE": 0.07}, "agreement": "The slab's 3 methods with dispersion span 0.02 eV.", "zero_point_term_to_add_eV": {"r²SCAN+rVV10": -0.01}}, {"quantity": "saddle's energy from the gas", "definition": "The energy of the saddle less that of the reactants apart. It's negative where the saddle lies below the gas's level.", "eV": {"r²SCAN+rVV10": -0.78, "HSE06-D3(BJ)": -0.72, "rev-vdW-DF2": -0.66, "RPBE": -0.27}, "agreement": "The slab's 3 methods with dispersion agree on the sign, and span 0.12 eV, or 15% of r²SCAN+rVV10's value. RPBE, without dispersion, has the same sign as r²SCAN+rVV10.", "zero_point_term_to_add_eV": {"r²SCAN+rVV10": 0.03}}, {"quantity": "reverse barrier", "definition": "The energy of the saddle less that of the path's end.", "eV": {"r²SCAN+rVV10": 0.85, "HSE06-D3(BJ)": 0.86, "rev-vdW-DF2": 0.72, "RPBE": 0.6}, "agreement": "The slab's 3 methods with dispersion span 0.14 eV, or 16% of r²SCAN+rVV10's value.", "zero_point_term_to_add_eV": {"r²SCAN+rVV10": -0.08}}, {"quantity": "adsorption energy", "definition": "The energy of the path's start less that of the reactants apart. It's negative where the gas binds, before it reacts. Only places near the reacting sites were searched.", "eV": {"r²SCAN+rVV10": -0.82, "HSE06-D3(BJ)": -0.77, "rev-vdW-DF2": -0.72, "RPBE": -0.34}, "agreement": "The slab's 3 methods with dispersion agree on the sign, and span 0.10 eV, or 12% of r²SCAN+rVV10's value. RPBE, without dispersion, has the same sign as r²SCAN+rVV10.", "zero_point_term_to_add_eV": {"r²SCAN+rVV10": 0.04}}, {"quantity": "reaction energy", "definition": "The energy of the path's end less that of the reactants apart. It's negative where the step releases energy. The product is the minimum in which this path ends, and may not be the lowest.", "eV": {"r²SCAN+rVV10": -1.63, "HSE06-D3(BJ)": -1.59, "rev-vdW-DF2": -1.38, "RPBE": -0.88}, "agreement": "The slab's 3 methods with dispersion agree on the sign, and span 0.25 eV, or 15% of r²SCAN+rVV10's value. RPBE, without dispersion, has the same sign as r²SCAN+rVV10.", "zero_point_term_to_add_eV": {"r²SCAN+rVV10": 0.11}}, {"quantity": "reaction energy to the lowest product found", "definition": "The energy of the same bond's splitting, to the lowest product of a separate search over sites and conformers, which a learned potential proposed and DFT relaxed. No path to that product was calculated. This case's series take this value. Its route or site: over two bonded atoms. In it Zr115 is bonded to F145, O110, O91, O121, O94, O125 and O118; O118 is bonded to H146, Zr112, Zr103 and Zr115; F145 is bonded to Zr115; H146 is bonded to O118.", "eV": {"r²SCAN+rVV10": -1.7, "HSE06-D3(BJ)": -1.65, "rev-vdW-DF2": -1.44, "RPBE": -0.93}, "agreement": "The slab's 3 methods with dispersion agree on the sign, and span 0.26 eV, or 15% of r²SCAN+rVV10's value. RPBE, without dispersion, has the same sign as r²SCAN+rVV10."}], "rate_constants": {"about": "log₁₀ of rates in s⁻¹ over one saddle at one site, by harmonic transition-state theory. Each takes its method's energies, and r²SCAN+rVV10's quantum vibrations of the atoms that the zero-point terms cover, with those under 50 cm⁻¹ raised to that. The spread is that of the methods with dispersion. It isn't the whole error, since tunnelling, other paths, anharmonic motion and the other atoms' entropy are left out. None is given where a barrier is too low for the theory, or from a molecule that the method binds by under 3kT. They haven't been checked against measurements, and aren't rates of growth or etching.", "tables": [{"of": "From the path's start over the saddle. The molecule can desorb instead, so this doesn't rank gases by how readily they react.", "rates": [{"celsius": 25, "log10_per_second": {"r²SCAN+rVV10": null, "HSE06-D3(BJ)": 11.7, "rev-vdW-DF2": 11.6, "RPBE": 11.4}}, {"celsius": 250, "log10_per_second": {"r²SCAN+rVV10": null, "HSE06-D3(BJ)": 12.1, "rev-vdW-DF2": 12.0, "RPBE": 11.9}}, {"celsius": 600, "log10_per_second": {"r²SCAN+rVV10": null, "HSE06-D3(BJ)": 12.3, "rev-vdW-DF2": 12.2, "RPBE": 12.1}}]}, {"of": "Backwards from the path's end over the saddle.", "rates": [{"celsius": 25, "log10_per_second": {"r²SCAN+rVV10": -0.4, "HSE06-D3(BJ)": -0.6, "rev-vdW-DF2": 1.9, "RPBE": 3.8}, "spread_in_decades": 2.5}, {"celsius": 250, "log10_per_second": {"r²SCAN+rVV10": 5.2, "HSE06-D3(BJ)": 5.1, "rev-vdW-DF2": 6.5, "RPBE": 7.6}, "spread_in_decades": 1.4}, {"celsius": 600, "log10_per_second": {"r²SCAN+rVV10": 8.1, "HSE06-D3(BJ)": 8.0, "rev-vdW-DF2": 8.9, "RPBE": 9.5}, "spread_in_decades": 0.9}]}]}, "notes": ["In the potential, 15 of the 22 paths that were found reached the product with no saddle."], "states": {"about": "All of these are r²SCAN+rVV10's, unless a key names another method. An atom's number is its place in the cell, and a bonded neighbour is any atom within about 1.3 times the sum of the covalent radii, which at a saddle can be a mere contact. Energies count from the surface before the step, with any arriving gas far away. An imaginary wavenumber is from DFT's curvature along a direction that the optimiser's model gave, so its size is roughly a lower limit. Stiff vibrations are the harmonic ones above 1300 cm⁻¹, of the atoms around the reacting bonds alone. A slab's gap and edges are those of the whole thin slab at its k-points, surface states and underside included, so they aren't the material's own. Where a molecule has no bound empty level, its LUMO is a state of its box. The dipole is the whole cell's, and is positive where its positive end is on top. Bader's charges are from VASP's smooth valence density, in basins that critic2 found, and in tests lay up to 0.23 e from those of our DFT code (about 6% of Si's, and 10% of H's). ", "in_order": [{"state": "the surface before the step", "is": "a minimum", "stiff_vibrations_per_cm": [3546], "bonded_neighbours_Å": {"Zr115": "O91 2.00, O110 2.06, O94 2.13, O118 2.17, O125 2.18, O121 2.19", "O118": "Zr115 2.17, Zr103 2.19, Zr112 2.19"}, "bader_charges_e": {"Zr115": 2.67, "O118": -1.35}, "gap_eV": {"r²SCAN+rVV10": 4.48, "HSE06-D3(BJ)": 5.58}, "band_edges_from_the_vacuum_eV": {"r²SCAN+rVV10": {"highest_filled": -6.65, "lowest_empty": -2.17}, "HSE06-D3(BJ)": {"highest_filled": -7.37, "lowest_empty": -1.79}}, "dipole_e_Å": -0.01}, {"state": "the arriving gas", "is": "a molecule of HF", "lengths_Å": {"F145–H146": 0.92}, "stiff_vibrations_per_cm": [4055], "bonded_neighbours_Å": {"F145": "H146 0.92", "H146": "F145 0.92"}, "bader_charges_e": {"F145": -0.77, "H146": 0.77}, "homo_lumo_gap_eV": {"r²SCAN+rVV10": 9.72, "HSE06-D3(BJ)": 10.73}}, {"state": "the path's start", "is": "a minimum", "energy_eV": -0.82, "lengths_Å": {"F145–H146": 1.08, "Zr115–F145": 3.52, "O118–H146": 1.28}, "stiff_vibrations_per_cm": [1317, 1573, 3556], "bonded_neighbours_Å": {"Zr115": "O91 2.00, O110 2.02, O94 2.14, O125 2.16, O121 2.18, O118 2.25", "O118": "Zr115 2.25, Zr103 2.25, Zr112 2.26", "F145": "H146 1.08", "H146": "F145 1.08"}, "bader_charges_e": {"Zr115": 2.67, "O118": -1.37, "F145": -0.8, "H146": 0.7, "sum over the atoms from the gas": -0.1}, "gap_eV": {"r²SCAN+rVV10": 4.46, "HSE06-D3(BJ)": 5.57}, "dipole_e_Å": -0.27}, {"state": "the saddle", "is": "a saddle", "energy_eV": -0.78, "lengths_Å": {"F145–H146": 1.11, "Zr115–F145": 3.02, "O118–H146": 1.23}, "stiff_vibrations_per_cm": [1348, 1401, 3605], "bonded_neighbours_Å": {"Zr115": "O110 2.01, O91 2.01, O94 2.15, O125 2.16, O121 2.17, O118 2.28", "O118": "H146 1.23, Zr112 2.20, Zr103 2.24, Zr115 2.28", "F145": "H146 1.11", "H146": "F145 1.11, O118 1.23"}, "bader_charges_e": {"Zr115": 2.68, "O118": -1.37, "F145": -0.8, "H146": 0.69, "sum over the atoms from the gas": -0.11}, "gap_eV": {"r²SCAN+rVV10": 4.45, "HSE06-D3(BJ)": 5.56}, "dipole_e_Å": -0.24}, {"state": "the path's end", "is": "a minimum", "energy_eV": -1.63, "lengths_Å": {"F145–H146": 1.93, "Zr115–F145": 2.02, "O118–H146": 0.97}, "stiff_vibrations_per_cm": [3679, 3741], "bonded_neighbours_Å": {"Zr115": "O110 2.01, O91 2.13, O121 2.17, O94 2.17, O125 2.22, O118 2.40, F145 2.02", "O118": "H146 0.97, Zr112 2.21, Zr103 2.33, Zr115 2.40", "F145": "Zr115 2.02", "H146": "O118 0.97"}, "bader_charges_e": {"Zr115": 2.71, "O118": -1.38, "F145": -0.76, "H146": 0.67, "sum over the atoms from the gas": -0.09}, "gap_eV": {"r²SCAN+rVV10": 4.46, "HSE06-D3(BJ)": 5.56}, "dipole_e_Å": -0.14}]}, "structures": {"about": "Positions in Å of the reacting groups and the atoms that hold them, with the vacuum along +z. The minima and saddles are r²SCAN+rVV10's. The slab is periodic in its plane, so two bonded atoms may be printed a cell apart.", "the path's start": "O91 6.05 6.37 13.70; O94 3.27 7.29 14.03; Zr103 1.99 5.73 14.89; O110 6.33 8.90 14.92; Zr112 4.54 3.25 15.04; Zr115 5.08 7.33 15.17; O118 4.08 5.38 15.65; O121 3.94 9.11 15.69; O125 6.75 6.49 16.24; F145 4.22 5.43 18.00; H146 4.19 5.40 16.93", "the saddle": "O91 6.05 6.41 13.71; O94 3.28 7.30 14.04; Zr103 2.00 5.74 14.87; O110 6.34 8.90 14.94; Zr112 4.54 3.25 15.03; Zr115 5.09 7.35 15.20; O118 4.09 5.33 15.58; O121 3.94 9.13 15.69; O125 6.78 6.47 16.23; F145 4.35 5.98 17.79; H146 4.23 5.56 16.77", "the path's end": "O91 6.04 6.36 13.77; O94 3.30 7.29 14.10; Zr103 1.98 5.76 14.87; O110 6.35 8.93 15.01; Zr112 4.57 3.18 15.00; Zr115 5.07 7.42 15.35; O118 4.11 5.24 15.65; O121 3.93 9.24 15.63; O125 6.84 6.42 16.24; F145 4.45 7.16 17.26; H146 4.11 5.37 16.61"}, "run_times": ["search for the step's paths with the learned potential PET-MAD and D3(BJ) (146 atoms): 2,678 s on 16 vCPUs (AMD EPYC).", "starts for a second search with the learned potential PET-MAD and D3(BJ) (146 atoms): 256 s on 8 vCPUs (Intel Xeon).", "searches for saddles and their ends with a learned potential, and not DFT (146 atoms): 28 s on one shared H100.", "single points on a second search's paths with the learned potential PET-MAD and D3(BJ) (146 atoms): 193 s on 4 vCPUs (AMD EPYC).", "r²SCAN+rVV10 relaxation in VASP, with the learned potential PET-MAD choosing the steps, 7 runs (144 to 146 atoms): 677 to 819 s each on 32 vCPUs (AMD EPYC, Intel Xeon).", "r²SCAN+rVV10 single point in VASP, after a rough start in RPBE, 10 runs (144 to 146 atoms): 388 to 717 s each on 32 vCPUs (AMD EPYC, Intel Xeon).", "r²SCAN+rVV10 relaxation of a molecule in VASP, with the learned potential PET-MAD choosing the steps (2 atoms): 112 s on 8 vCPUs (AMD EPYC).", "r²SCAN+rVV10 single point of a molecule in VASP, after a rough start in RPBE (2 atoms): 94 s on 8 vCPUs (AMD EPYC).", "r²SCAN+rVV10 search for saddles and their ends in VASP, with the learned potential PET-MAD choosing the steps (146 atoms): 26,970 s on 32 vCPUs (Intel Xeon).", "search for the lowest product with the learned potential PET-MAD and D3(BJ) (146 atoms): 402 s on 16 vCPUs (Intel Xeon).", "rev-vdW-DF2 single point in VASP, after a rough start in RPBE, 5 runs (144 to 146 atoms): 261 to 772 s each on 16 vCPUs (AMD EPYC, Intel Xeon).", "RPBE single point in VASP, after a rough start in RPBE, 5 runs (144 to 146 atoms): 231 to 406 s each on 16 vCPUs (AMD EPYC).", "HSE06-D3(BJ) single point in VASP, after a rough start in RPBE, 5 runs (144 to 146 atoms): 1,114 to 2,450 s each on 32 vCPUs (AMD EPYC, Intel Xeon).", "rev-vdW-DF2 single point of a molecule in VASP, after a rough start in RPBE (2 atoms): 34 s on 8 vCPUs (AMD EPYC).", "RPBE single point of a molecule in VASP, after a rough start in RPBE (2 atoms): 20 s on 8 vCPUs (AMD EPYC).", "HSE06-D3(BJ) single point of a molecule in VASP, after a rough start in RPBE (2 atoms): 30 s on 8 vCPUs (AMD EPYC).", "r²SCAN+rVV10 force constants by finite differences in VASP, 4 runs (144 to 146 atoms): 6,653 to 20,405 s each on 32 vCPUs (AMD EPYC, Intel Xeon).", "r²SCAN+rVV10 force constants by finite differences in VASP (2 atoms): 263 s on 8 vCPUs (AMD EPYC)."]}